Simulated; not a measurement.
{"formula": "MgPt6Sb", "space_group": "P4/mmm", "property": "orbital make-up of the electronic states", "method": {"name": "r²SCAN, with Löwdin's projections of the states", "program": "our DFT code", "known_error": "In our tests on 61 crystals, our DFT code and VASP agreed within 0.05 eV on a centre and 1 point on a share nine times in ten, but another choice of orbitals often changes a share by 10 to 60% of itself, and typically moves a centre by 0.1 eV, or by 0.3 for an early metal's d and 0.7 for a metal's p."}, "notes": ["Our DFT code projects the states on free atoms' orbitals, made orthogonal by Löwdin's method, and our own script averages over energy, so counts and shares are approximate.", "A shell's centre is the mean energy of the middle 80% of its filled states, over all its element's atoms, and its marks are the means around their 10% and 90% points. Its count includes its share of the bonds, so a formally empty shell has one too.", "Energies are from the Fermi level, and states are counted down to −12 eV, or −17 for Sb 5s and Sb 5p. A shell may have gaps between its marks, so its centre is a mean and needn't be a level. Weight in a distant band can pull a mark far out, and the centre too.", "Densities of states are of both spins, and are converged to about 5%, except beside narrow peaks and in dips. Those at the Fermi level are averaged over about 0.1 eV, so beside a steep edge they take in its tail.", "The rest of the states lies in shells that aren't named, such as most elements' outer s, or in no orbital, as between the atoms. Most metals' empty p shells aren't projected on, so their neighbours' counts and shares take in part of that weight.", "These states are calculated without spin–orbit coupling, which would split Pt 5d and Sb 5p."], "structure": {"cell": {"a": 3.974, "c": 8.018}, "sites": [["Mg", "1a", 0, 0, 0], ["Pt", "1c", 0.5, 0.5, 0], ["Pt", "1d", 0.5, 0.5, 0.5], ["Pt", "4i", 0, 0.5, 0.2426], ["Sb", "1b", 0, 0, 0.5]], "relaxed_in": "r²SCAN", "starting_structure": "a calculated one from the Alexandria database"}, "values": {"filled_shells": {"Pt 5d": {"electrons_per_atom": 9.1, "centre_eV": -3.41, "lower_mark_eV": -5.8, "upper_mark_eV": -1.2}, "Sb 5s": {"electrons_per_atom": 1.7, "centre_eV": -10.05, "lower_mark_eV": -12.5, "upper_mark_eV": -1.5}, "Sb 5p": {"electrons_per_atom": 3.0, "centre_eV": -5.89, "lower_mark_eV": -8.1, "upper_mark_eV": -2.0}}, "states_at_the_fermi_level_per_eV_per_atom": 0.51, "mean_states_per_eV_per_atom_in_ranges_from_the_fermi_level": {"−1.5 to 0 eV": 0.75, "−0.3 to 0 eV": 0.64, "0 to 0.3 eV": 0.42, "0 to 1.5 eV": 0.42}, "shares_at_the_fermi_level_percent": {"Pt 5d": 92, "Sb 5p": 1, "the rest": 7}, "states_at_the_fermi_level_per_eV_per_atom_of_its_element": {"Pt 5d": 0.62, "Sb 5s": 0.001, "Sb 5p": 0.055}}, "ground_state": {"method": "r²SCAN", "program": "our DFT code", "energy_above_hull_meV_per_atom": 28, "magnetic_order": "none"}, "notes_on_the_results": {"notes": ["Within 1.5 eV of the Fermi level the density of states, per eV and atom and averaged over about 0.1 eV, is highest (1.34) at the lower end of that range. Within 1.5 eV of the Fermi level it is lowest (0.22) at +0.55 eV."]}, "run_times": {"this_property": ["Our DFT code, r²SCAN single point with density of states (8 atoms, 405 k-points, 2,312-point k-mesh for the density of states): 9 s on 16 vCPUs (AMD EPYC)."]}}